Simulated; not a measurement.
{"formula": "Ba2TiSnO6", "space_group": "Fm-3m", "property": "infrared spectrum", "method": {"name": "r²SCAN, from the harmonic vibrations at Γ and the Born charges", "program": "dft", "known_error": "In our tests of r²SCAN on 200 measured infrared and Raman lines of 41 crystals, half of the frequencies were within 1.6% and nine in ten within 7%, soft ones worst, but no intensity was compared with a measurement."}, "notes": ["By symmetry, the optical modes are A1g + Eg + 2T2g, seen in Raman spectra alone; 4T1u, seen in infrared spectra alone; and T1g + T2u, seen in neither.", "Only a few kinds of bond are examined in naming a mode's motion, so it may also stretch others.", "The lines are at their harmonic, transverse frequencies. Stability away from Γ wasn't calculated. Intensities are areas, averaged over directions and for a mole of the formula as it's written. A relative one has the largest as 100, and is null where symmetry forbids the line. Only the main shares of the kinetic energy are given.", "The values leave out spin–orbit coupling.", "The remaining notes are on the crystal's structure and ground state.", "In a wide-gap oxide of Ti, V, Nb, Ta, Mo or W, the gap in r²SCAN is typically 0 to 15% below the measured edge of absorption, by our tests."], "structure": {"cell": {"a": 8.124}, "sites": [["Ba", "8c", 0.25, 0.25, 0.25], ["Ti", "4a", 0, 0, 0], ["Sn", "4b", 0.5, 0.5, 0.5], ["O", "24e", 0.2441, 0, 0]], "relaxed_in": "r²SCAN", "starting_structure": "a calculated one from the Alexandria database"}, "values": {"infrared_active_lines": 4, "strongest_line_cm-1": 243, "its_intensity_km_per_mol": 8572, "total_intensity_km_per_mol": 12966, "highest_polar_longitudinal_frequency_cm-1": 689, "lines": [{"frequency_cm-1": 127, "symmetry": "T2g", "relative_intensity": null, "raman_active": true, "kinetic_energy": "Ba 100%"}, {"frequency_cm-1": 149, "symmetry": "T1g", "relative_intensity": null, "raman_active": false, "kinetic_energy": "O 100%"}, {"frequency_cm-1": 150, "symmetry": "T1u", "relative_intensity": 9, "raman_active": false, "kinetic_energy": "Ba 49%, Sn 25%, O 20%"}, {"frequency_cm-1": 243, "symmetry": "T1u", "relative_intensity": 100, "raman_active": false, "kinetic_energy": "O 64%, Sn 28%"}, {"frequency_cm-1": 271, "symmetry": "T2u", "relative_intensity": null, "raman_active": false, "kinetic_energy": "O 100%"}, {"frequency_cm-1": 336, "symmetry": "T1u", "relative_intensity": 11, "raman_active": false, "kinetic_energy": "Ti 76%, Sn 23%"}, {"frequency_cm-1": 397, "symmetry": "T2g", "relative_intensity": null, "raman_active": true, "kinetic_energy": "O 100%"}, {"frequency_cm-1": 439, "symmetry": "Eg", "relative_intensity": null, "raman_active": true, "kinetic_energy": "O 100%", "motion": "stretches Sn–O and Ti–O"}, {"frequency_cm-1": 531, "symmetry": "T1u", "relative_intensity": 31, "raman_active": false, "kinetic_energy": "O 98%", "motion": "stretches Sn–O and Ti–O"}, {"frequency_cm-1": 755, "symmetry": "A1g", "relative_intensity": null, "raman_active": true, "kinetic_energy": "O 100%", "motion": "stretches Sn–O and Ti–O"}]}, "ground_state": {"method": "r²SCAN", "program": "dft", "energy_above_hull_meV_per_atom": 0, "magnetic_order": "none"}, "notes_on_the_results": {"notes": ["The Born charges, as means over directions and each element's atoms, are 2.76 for Ba, 5.96 for Ti, 5.25 for Sn and −2.79 for O. A line's dipole needn't follow from the mean Born charges, since their principal values run from −4.31 to −2.03 for O. A flat surface's strongest phonon polariton, at which the permittivity is −1, lies at 653 cm⁻¹, and most of its motion is that of lines of higher frequency than the one at 243 cm⁻¹."]}, "run_times": {"this_property": ["r²SCAN DFPT Γ-point phonons, permittivity and Born charges with their ground state (10 atoms, 4×4×4 k-mesh, further k-points of its own for the field's response): 24 s on 4 vCPUs (AMD EPYC)."]}}